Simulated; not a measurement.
{"title": "A matched pair for the selective deposition of Mo: MoCl₅, with benzaldehyde as the inhibitor, on TiN(100) and on Al₂O₃", "precursor": "MoCl₅ [molybdenum pentachloride]", "inhibitor": "benzaldehyde", "series": ["Selective deposition: MoCl₅ [molybdenum pentachloride], after each inhibitor, on two surfaces. The first is bare TiN(100), and the second is amorphous Al₂O₃ with 7.2 OH per nm²"], "method": "Plane-wave PAW DFT, on periodic slabs. Learned potentials quenched any glass and proposed the poses and paths, and r²SCAN+rVV10 refined the lowest, so it gives the structures, bond lengths and charges. The other functionals' energies are single points on those structures, with hybrids only where the slab has a gap. A lower pose or path may exist, and only a few sorts of first reaction were searched. On a layer those were up to three sorts at what is left of the surface, and one attack on the inhibitor.", "known_errors": "Such calculations failed our test of whether they predict a measured selectivity. A kinetic rule, which we fixed beforehand, turned their energies into a call of growth on one surface, on the other, or with no selectivity. It was right for 22 of 50 published cases (44%), where always saying “no selectivity” is right for 25. Of the 25 selective cases it got 6 and had 3 backwards, and it called 9 of the other 25 selective. Where all the functionals agreed it was right for 19 of 38. On 24 further cases it got 11, as does that same guess. This tests the slabs, the energies and that rule together, and says nothing of any one energy's accuracy. The simpler comparisons of rates that are given here weren't tested themselves, and neither they nor the methods' agreement should be read as a forecast of whether or where a film grows. Each surface is one small, ideal patch, which is taken to stay as it is. A rate is that of the most reactive site that was found, however scarce, so a face with few such sites can seem as reactive as one with many. Steps, grain boundaries, dirt, later reactions, the precursor's decomposition in the gas and the growth of nuclei are left out, so a ratio of first steps' rates isn't a film's selectivity. This method's transition states missed our check against measurements: r²SCAN+rVV10 put 18 of 19, mostly of small molecules on silicon and metals, lower against the gas than experiments do, and was off by 0.38 eV on average (76% of their mean size, or 3.7 decades in a rate at 250 °C), and rev-vdW-DF2 by 0.30 eV (59%). A second check judged r²SCAN+rVV10's mean errors by pass marks that we fixed beforehand. Its measurements are mostly of small molecules, and its desorptions mostly of weakly bound ones, near 200 K. The 55 free-energy barriers to desorption from metals were 22% off, mostly too high, which passes, but is no better than guessing one value for all (rev-vdW-DF2 was 30% off, mostly too low, and misses). Without Au and Ag r²SCAN+rVV10's error is 32%, which would miss. The 31 on bare oxides and graphite were 18% off, which passes (rev-vdW-DF2 was 29% off, and misses). The 20 prefactors of desorption were 1.5 decades off, mostly too high, which only just passes, but is no better than guessing one value for all. The 16 free-energy barriers to a first reaction on metals were 26% off, mostly too low, which misses (rev-vdW-DF2 was 26% off, mostly too low, and misses). The 14 free-energy barriers to a layer's decomposition on metals were 51% off, mostly too high, which misses, and is no better than guessing one value for all (rev-vdW-DF2 was 50% off, and misses). The worst was four times too high, in a perfect layer that left its fragments no free site, and 3 more layers gave no value. The 10 chances that a precursor reacts at a collision were 4.2 decades off, too high in 8, which misses, and is no better than guessing one value for all (rev-vdW-DF2 was 4.0 decades off, too high in 8, and misses). About half of those references are our estimates from the dose that saturates a face, whereas the calculation is for its best site. The 12 chances that H₂ or CH₄ reacts at a collision with a metal were 1.6 decades off, too high in 12, which passes (rev-vdW-DF2 was 1.0 decades off, too high in 10, and passes). The 43 full layers' densities were 27% off, which misses. On metals the outcome was right for 42 of 43 molecules that react on heating, and 18 of 27 that leave whole, which misses. Another 5 of its slowest cases hadn't ended. No rate was checked for a precursor of Mo, Ru or Hf, on a native oxide, or for any precursor on a layer. The Al₂O₃ slab isn't in its lowest form. The values here count from the slab as it was prepared, unless they say otherwise.", "definitions": "Energies are electronic ones, in eV, with no zero-point term. A binding energy, a top and a reaction energy count from the surface and the molecule apart, and are negative where they lie lower. A reaction's top is its highest saddle, or what stands in for one, and its products may lie higher still. Its barrier is that top above the whole molecule's bound state, as it's given. No barrier was searched between that state and the gas or a path's start, so the desorption barrier is taken as the binding's size. A reaction's values are those of the site where its path was followed, and its product may lie lower at another. A table of the fastest reaction's rates takes each method's own fastest at each temperature. But on a layer each reaction's way in from the gas was followed too, and gives the top where it's the harder step. A star marks what is bound to the surface, and ·H a molecule or ligand that has taken up a hydrogen.", "rates": {"about": "Rates are by transition-state theory, from each named method's energies on r²SCAN+rVV10's structures, with a value for each temperature. The spread is the range of the methods' logarithms. rev-vdW-DF2 and optB88-vdW are close kin, so their agreement shows little. Gases are ideal, with their translation, rigid rotation, symmetry number and spin. Calculated vibrations are r²SCAN+rVV10's harmonic ones, of the whole molecule and of the surface's light atoms that it engages. A small imaginary one counts as real, and any under 50 cm⁻¹ is raised to that. Vibrations from the clean face are r²SCAN+rVV10's harmonic ones for the same sort of state without the inhibitor, so they leave out any entropy that crowding takes. Estimated vibrations come from a rule of ours, which turns a gas's rigid motions into soft vibrations and is fitted to calculated ones, so their prefactors are only typical ones. On 919 calculated states, most of them outside that fit, it misses the free energy's thermal part by 12% on average (about 13-fold in a rate at 280 °C), and by far more with bulky ligands, so it's shifted to match a like calculated state where there is one. Every site is taken to cover 0.2 nm², to match the calculated one, to ignore its neighbours and to trap each molecule that strikes it while it's empty. Desorption follows from that by detailed balance. “At once” marks a constant over kT/h, about 10¹³ s⁻¹, where this theory fails and no spread is given. A reaction's rate is how fast an unreacted site is converted for good, if that were its only reaction. A product can fall back until its by-product leaves, or until a further step uses it up, which is assumed to take a second. Only the time that a site spends unreacted is counted, so a rate can exceed that step's. An H atom that splits off an arriving molecule on a metal is assumed not to return. The rate includes the wait for a molecule, so it can't exceed the collisions, and methods that all reach that limit may still differ on the barrier. Tunnelling, other conformers and a weakly bound molecule's free gliding are left out, so the spread isn't the whole error. These are single steps on an ideal face, and not rates of growth.", "celsius": [250, 400, 550], "pressures_Pa": {"precursor": 10, "inhibitor": 100}}, "surfaces": {"TiN(100)": {"is": "bare TiN(100)", "work_function_eV": {"r²SCAN+rVV10": 2.79}}, "Al₂O₃": {"is": "amorphous Al₂O₃ with 7.2 OH per nm²", "note": "This is one patch of 1.1 nm² of one glass, whose sites differ from each other and from other patches'.", "its_form_here": "These are the values of another form of the surface, 0.15 eV below the prepared one in r²SCAN+rVV10, to which it relaxed once a molecule was taken off.", "slab's_band_edges_from_the_vacuum_eV": {"r²SCAN+rVV10": {"highest_filled": -6.02, "lowest_empty": -1.62}, "HSE06-D3(BJ)": {"highest_filled": -6.81, "lowest_empty": -1.44}}}}, "precursor_on_the_clean_surfaces": {"TiN(100)": {"cell": "1.16 nm², 104 atoms before the gas, 3×3 k-points and 510 eV", "whole_molecule": {"held_by": "4 bonds between its Cl and the face's Ti and 1 bond between its Mo and the face's N", "shortest_distances_Å": {"its Cl to the face's Ti": 2.42, "its Mo to the face's N": 2.23}, "its_most_stretched_bond": "Mo–Cl, by 10%", "bader_charge_of_the_bound_molecule_e": -1.43, "binding_energy_eV": {"r²SCAN+rVV10": -6.57, "rev-vdW-DF2": -5.69, "optB88-vdW": -5.89, "spread": "0.88 eV (13%)"}, "vibrations": "calculated", "desorption": {"log10_prefactor_per_second_at_400_C": 18.9, "log10_rate_constant_per_second": {"r²SCAN+rVV10": [-43.1, -29.3, -20.5], "rev-vdW-DF2": [-34.6, -22.7, -15.1], "optB88-vdW": [-36.6, -24.2, -16.4], "spread": [8.5, 6.6, 5.4]}}}, "fastest_reaction_by_r²SCAN+rVV10_at_400_C": {"equation": "MoCl₅ → MoCl₄* + Cl*", "doubts": ["Some of these results are doubtful; see the notes after them."], "sort": "scission of its Mo–Cl bond", "lengths_at_its_top_Å": {"Mo–Cl, parting": 3.46}, "bader_charge_of_the_gas's_atoms_at_its_end_e": -1.78, "top_eV": {"r²SCAN+rVV10": -5.63, "rev-vdW-DF2": -4.83, "optB88-vdW": -5.07, "spread": "0.80 eV (14%)"}, "reaction_energy_eV": {"r²SCAN+rVV10": -6.79, "rev-vdW-DF2": -5.97, "optB88-vdW": -6.19, "spread": "0.82 eV (12%)"}, "vibrations": "calculated", "log10_prefactor_per_second_at_400_C": 12.8, "notes_on_the_results": {"doubts": ["By r²SCAN+rVV10 at 400 °C its product mostly falls back, so its rate rests on the assumed further step, and would be higher if that is quicker."]}}}}, "inhibitor_on_the_clean_surfaces": {"TiN(100)": {"cell": "1.16 nm², 104 atoms before the gas, 3×3 k-points and 540 eV", "whole_molecule": {"held_by": "1 bond between its O and the face's Ti and 4 bonds between its C and the face's Ti", "shortest_distances_Å": {"its O to the face's Ti": 1.95, "its C to the face's Ti": 2.53}, "its_most_stretched_bond": "O–C, by 11%", "bader_charge_of_the_bound_molecule_e": -1.15, "binding_energy_eV": {"r²SCAN+rVV10": -2.34, "rev-vdW-DF2": -1.88, "optB88-vdW": -2.06, "spread": "0.46 eV (20%)"}, "vibrations": "calculated", "desorption": {"log10_prefactor_per_second_at_400_C": 18.8, "log10_rate_constant_per_second": {"r²SCAN+rVV10": [-3.0, 1.9, 4.9], "rev-vdW-DF2": [1.4, 5.3, 7.8], "optB88-vdW": [-0.3, 4.0, 6.7], "spread": [4.4, 3.4, 2.9]}}}, "fastest_reaction_by_r²SCAN+rVV10_at_400_C": {"equation": "benzaldehyde → C₇H₅O* + H*, by C–H scission, on the face's metal atoms", "doubts": ["Some of these results are doubtful; see the notes after them."], "sort": "scission of one of its C–H bonds on the face's metal atoms", "lengths_at_its_top_Å": {"C–H, parting": 2.08}, "bader_charge_of_the_gas's_atoms_at_its_end_e": -1.34, "barrier_eV": {"r²SCAN+rVV10": 1.93, "rev-vdW-DF2": 1.88, "optB88-vdW": 1.83, "spread": "0.10 eV (5%)"}, "vibrations": "calculated", "log10_prefactor_per_second_at_400_C": 13.7, "notes_on_the_results": {"doubts": ["By r²SCAN+rVV10 at 400 °C its H could return within a second, so its rate holds only if that H is carried off.", "Its reaction energy is that of a lower form of the product, to which no way was calculated."]}}, "other_reactions": [{"equation": "benzaldehyde → C₇H₆O*, with new covalent bonds", "notes_on_the_results": {"doubts": ["At 400 °C its product mostly falls back."]}}, {"equation": "benzaldehyde → C₇H₅O* + H*, by C–H scission, with the H going to the face's N", "notes_on_the_results": {"doubts": ["At 400 °C its product mostly falls back."]}}]}, "Al₂O₃": {"cell": "1.11 nm², 111 atoms before the gas, 1×1 k-points and 540 eV", "whole_molecule": {"held_by": "1 bond between its O and the face's Al", "shortest_distances_Å": {"its O to the face's Al": 2.0}, "bader_charge_of_the_bound_molecule_e": 0.0, "binding_energy_eV": {"r²SCAN+rVV10": -1.22, "rev-vdW-DF2": -1.08, "optB88-vdW": -1.3, "HSE06-D3(BJ)": -1.21, "ωB97M-V": -1.23, "spread": "0.22 eV (18%)"}, "vibrations": "calculated", "desorption": {"log10_prefactor_per_second_at_400_C": 17.6, "log10_rate_constant_per_second": {"r²SCAN+rVV10": [7.3, 9.6, 11.1], "rev-vdW-DF2": [8.6, 10.7, 11.9], "optB88-vdW": [6.5, 9.0, 10.5], "HSE06-D3(BJ)": [7.4, 9.7, 11.1], "ωB97M-V": [7.2, 9.5, 11.0], "spread": [2.1, 1.7, 1.4]}}}, "fastest_reaction_by_r²SCAN+rVV10_at_400_C": {"equation": "O–H* + benzaldehyde → O–(benzaldehyde·H)*", "doubts": ["Some of these results are doubtful; see the notes after them."], "sort": "addition of the face's O–H across its C=O bond", "bader_charge_of_the_gas's_atoms_at_its_end_e": -0.08, "vibrations": "calculated", "notes_on_the_results": {"doubts": ["No barrier was found on the path to its product. By r²SCAN+rVV10 at 400 °C its product mostly falls back, so its rate rests on the assumed further step, and would be higher if that is quicker.", "Its path starts from a shallow minimum 1.08 eV above the bound molecule in r²SCAN+rVV10, so a molecule that has settled needs at least that much.", "Its reaction energy is that of a lower form of the product, to which no way was calculated."]}}, "other_reactions": [{"equation": "benzaldehyde → benzaldehyde*, bound by its C and its O", "doubts": ["Some of these results are doubtful; see the notes after them."], "notes_on_the_results": {"doubts": ["At 400 °C its product mostly falls back.", "Its product is only a shoulder just past the saddle, and no settled form of it was found."]}}]}}, "inhibitor_layers": {"TiN(100)": {"form": "a layer of whole benzaldehyde molecules (benzaldehyde → benzaldehyde*)", "doubts": ["Some of these results are doubtful; see the notes after them."], "molecules_in_the_cell": 4, "molecules_per_nm2": 2.2, "height_Å": 3.6, "bonds_to_the_face": {"O–Ti": {"for_each_molecule": 1.0, "mean_Å": 1.96}, "C–Ti": {"for_each_molecule": 1.5, "mean_Å": 2.56}}, "share_of_the_face_hidden_from_above": 0.89, "widest_opening_from_above_Å": 1.1, "widest_opening_with_one_missing_Å": 6.0, "notes_on_the_results": {"doubts": ["In the full layer 2 of the 4 molecules carry an unpaired electron."]}}, "Al₂O₃": {"no_layer": "No layer was built, since by r²SCAN+rVV10 the whole molecule leaves within a second even at 100 °C, and no reaction that was found would leave a lasting product within an hour at 1 kPa and up to 400 °C."}}, "precursor_on_a_full_layer": {"TiN(100)": {"note": "These take the layer as given, though r²SCAN+rVV10 doesn't show it to stay at 400 or 550 °C.", "cell": "1.78 nm², with 216 atoms in the slab and its layer, 2×2 k-points and a cutoff of 540 eV", "whole_molecule": {"held_by": "bonding of its Cl to the face's Ti and bonding of its Mo to an inhibitor's C", "shortest_distances_Å": {"its Cl to the face's Ti": 2.46}, "height_of_its_Mo_above_the_undisturbed_layer's_highest_heavy_atom_Å": 0.2, "bader_charge_of_the_bound_molecule_e": -1.5, "binding_energy_eV": {"r²SCAN+rVV10": -4.51, "rev-vdW-DF2": -3.56, "optB88-vdW": -3.83, "spread": "0.95 eV (21%)"}, "vibrations": "estimated", "desorption": {"log10_prefactor_per_second_at_400_C": 19.3, "log10_rate_constant_per_second": {"r²SCAN+rVV10": [-23.3, -13.8, -7.8], "rev-vdW-DF2": [-14.2, -6.7, -2.0], "optB88-vdW": [-16.8, -8.7, -3.6], "spread": [9.1, 7.1, 5.8]}}}, "reactions": "No attack on the inhibitor was searched, since none of the usual sorts suits it and this precursor. The products of scission of its Mo–Cl bond didn't keep their bonds as DFT relaxed them."}}, "precursor_on_a_layer_with_one_molecule_missing": {"TiN(100)": {"note": "These take the layer as given, though r²SCAN+rVV10 doesn't show it to stay at 400 or 550 °C.", "cell": "1.78 nm², with 202 atoms in the slab and its layer, 2×2 k-points and a cutoff of 540 eV", "doubts": ["Some of these results are doubtful; see the notes after them."], "not_searched": ["No further reaction was searched, since in the learned potential the precursor reacts freely with the face itself."], "whole_molecule": {"held_by": "bonding of its Cl to the face's Ti and bonding of its Mo to the face's N", "shortest_distances_Å": {"its Cl to the face's Ti": 2.42}, "height_of_its_Mo_above_the_undisturbed_layer's_highest_heavy_atom_Å": -1.5, "bader_charge_of_the_bound_molecule_e": -1.52, "binding_energy_eV": {"r²SCAN+rVV10": -5.69, "rev-vdW-DF2": -5.0, "optB88-vdW": -5.25, "spread": "0.69 eV (12%)"}, "vibrations": "estimated", "desorption": {"log10_prefactor_per_second_at_400_C": 19.3, "log10_rate_constant_per_second": {"r²SCAN+rVV10": [-34.7, -22.7, -15.1], "rev-vdW-DF2": [-28.1, -17.5, -10.8], "optB88-vdW": [-30.5, -19.4, -12.4], "spread": [6.6, 5.2, 4.3]}}}, "fastest_reaction_by_r²SCAN+rVV10_at_400_C": {"equation": "MoCl₅ → MoCl₄* + Cl*", "doubts": ["Some of these results are doubtful; see the notes after them."], "sort": "scission of its Mo–Cl bond", "lengths_at_its_top_Å": {"Mo–Cl, parting": 3.42}, "barrier_eV": {"r²SCAN+rVV10": 0.76, "rev-vdW-DF2": 0.74, "optB88-vdW": 0.66, "spread": "0.10 eV (13%)"}, "top_eV": {"r²SCAN+rVV10": -4.93, "rev-vdW-DF2": -4.26, "optB88-vdW": -4.59, "spread": "0.67 eV (14%)"}, "reaction_energy_eV": {"r²SCAN+rVV10": -5.7, "rev-vdW-DF2": -5.04, "optB88-vdW": -5.33, "spread": "0.66 eV (12%)"}, "vibrations": "from the clean face and estimated", "log10_prefactor_per_second_at_400_C": 13.2, "notes_on_the_results": {"doubts": ["By r²SCAN+rVV10 at 400 °C its product mostly falls back, so its rate rests on the assumed further step, and would be higher if that is quicker.", "Its saddle wasn't followed down to the reactants and the products.", "The search moved inhibitors by up to 2.6 Å across the face, and the energies include that. No barrier to those moves was calculated, so the layer may block more than this shows.", "Other bonds changed too, or an inhibitor was pushed up, and the energies include that."]}}, "log10_rate_of_the_fastest_reaction_per_site_per_second": {"r²SCAN+rVV10": [0.1, 0.2, 0.2], "rev-vdW-DF2": [0.4, 0.4, 0.4], "optB88-vdW": [0.7, 0.7, 0.7], "spread": [0.6, 0.5, 0.5]}, "notes_on_the_results": {"doubts": ["The search moved inhibitors by up to 3.2 Å across the face, and the energies include that. No barrier to those moves was calculated, so the layer may block more than this shows."]}}}, "comparison": {"about": "These are calculated steps on ideal slabs, and no forecast of whether or where a film grows, even where the methods agree. A rule that we built on such steps called 22 of 50 published cases of selective deposition rightly (44%), where always saying “no selectivity” gets 25. What follows comes from the same states as the rates above. The precursor's uptake is how often an empty site gains it for at least a second. Where the bound molecule stays that long, every collision is assumed to count, less any that a calculated saddle before that state turns back. Otherwise it's the collisions times the chance of its likeliest reaction that leaves its central atom there. It has a range where a product can fall back or carry that atom off, or where the whole molecule, if it ignored its neighbours, would fill most sites but leaves within a second, as the further step that uses that state up takes a second or no time. Where r²SCAN+rVV10 has a by-product leave within that second, its calculated exit is the further step, and gives no range. By our own criterion the inhibitor stays where a lone molecule takes the layer's form within 100 s at 100 Pa, and then can't return to the gas within a second. A form that loses an H to a metal, or an acidic one to a bare metallic nitride's N or a metal's adsorbed O (whose hop to the metal is assumed), stays instead unless it's over 0.2 eV uphill in free energy, with that H adsorbed or gone as H₂ at 0.1 Pa, and always where we lack the H's energy. The layer is then taken to be complete, unless heat removes one of its molecules, or takes one over the top of a scission on a metal (other than a β hydrogen's), within a second, which may only thin it, and the precursor then has no rate. Nor has it where a form that wouldn't last crosses such a top, or loses one of two fragments other than H, sooner than it returns to the gas. Otherwise, where no form stays the surface is taken to be clean, though a few molecules may still break there, and where only another form does, whose layer wasn't calculated, the precursor has no rate. A layer is full by our own cut-off on what a further molecule gains, and a missing molecule's site is as it was before the inhibitor came. Further bonds, cross-links and reactions of a molecule's leftover ligands are left out, and only a few sorts of loss were searched. A form that has given off a by-product is assumed not to return, though on a hydroxylated oxide it might, by taking a neighbouring OH's proton.", "the_inhibitor's_fate": {"TiN(100)": {"r²SCAN+rVV10": ["stays", "doesn't stay", "stays in another form"], "rev-vdW-DF2": ["doesn't stay", "stays in another form", "doesn't stay"], "optB88-vdW": ["is thinned by heat", "stays in another form", "stays in another form"]}, "Al₂O₃": {"r²SCAN+rVV10": ["doesn't stay", "doesn't stay", "doesn't stay"], "rev-vdW-DF2": ["doesn't stay", "doesn't stay", "doesn't stay"], "optB88-vdW": ["doesn't stay", "doesn't stay", "doesn't stay"], "HSE06-D3(BJ)": ["doesn't stay", "doesn't stay", "doesn't stay"], "ωB97M-V": ["doesn't stay", "doesn't stay", "doesn't stay"]}}, "log10_of_the_precursor's_uptake_on_TiN(100)_over_that_on_Al₂O₃": {"without the inhibitor": {"r²SCAN+rVV10": [0.0, 0.0, 0.0], "rev-vdW-DF2": [0.0, 0.0, 0.0], "optB88-vdW": [0.0, 0.0, 0.0], "spread": [0.0, 0.0, 0.0]}}, "at_400_C": {"the inhibitor": "By r²SCAN+rVV10, on TiN(100) the inhibitor doesn't stay, and on Al₂O₃ it doesn't stay. By rev-vdW-DF2 and optB88-vdW, on TiN(100) it stays in another form.", "without the inhibitor": "By r²SCAN+rVV10, on TiN(100) the precursor binds by 6.6 eV and stays, and is assumed to be taken up at every collision, which is an upper limit, as any barrier on its way in is left out. On Al₂O₃ the precursor is taken up by reacting (O–H* + MoCl₅ → O–MoCl₄* + HCl), at about 10^4 s⁻¹. On Al₂O₃ part of that reaction's way has no calculated top, so the rate may be too high. Its calculated uptake is within tenfold on the two by all 3 methods. It's over 1 s⁻¹ on both by all 3 methods."}}, "run_times": {"about": "Measured hours of all the calculations that this pair draws on, most of which other records share. A card is a GPU.", "programs": ["dft", "dft", "PET-MAD-S 1.6.0", "simple-dftd3 1.7"], "r²SCAN+rVV10": {"core_hours": 1805.4}, "rev-vdW-DF2": {"core_hours": 112.08}, "optB88-vdW": {"core_hours": 101.82}, "HSE06-D3(BJ)": {"core_hours": 1.51, "card_hours": 0.11}, "ωB97M-V": {"core_hours": 0.38, "card_hours": 0.07}, "searches, and other runs": {"core_hours": 451.76, "card_hours": 0.23}}}